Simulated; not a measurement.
{"formula": "Na2Cd2TeO6", "space_group": "C2/m", "property": "orbital make-up of the electronic states", "method": {"name": "r²SCAN, with Löwdin's projections of the states", "program": "our DFT code", "known_error": "In our tests on 61 crystals, our DFT code and VASP agreed within 0.05 eV on a centre and 1 point on a share nine times in ten, but another choice of orbitals often changes a share by 10 to 60% of itself, and typically moves a centre by 0.1 eV, or by 0.3 for an early metal's d and 0.7 for a metal's p."}, "notes": ["Our DFT code projects the states on free atoms' orbitals, made orthogonal by Löwdin's method, and our own script averages over energy, so counts and shares are approximate.", "A shell's centre is the mean energy of the middle 80% of its filled states, over all its element's atoms, and its marks are the means around their 10% and 90% points. Its count includes its share of the bonds, so a formally empty shell has one too.", "What a shell has below the lowest energy that is counted, as in the 2s bands of N, O and F, is left out, so its count can be short.", "In our tests against measurement (in arXiv:1505.05245 and arXiv:2007.11150), r²SCAN put the d states of Zn and Cd 1.6 to 3.2 eV too high.", "Energies are from the valence-band top, and states are counted down to −12 eV, or −17 for Cd 4d and Te 5s. A shell may have gaps between its marks, so its centre is a mean and needn't be a level. Weight in a distant band can pull a mark far out, and the centre too.", "The shares of the highest filled and the lowest empty state are means over any states that are degenerate with them. Those within 0.3 eV can differ, since a flatter band nearby can outweigh that state.", "These states are calculated without spin–orbit coupling, which would split Te 5p.", "The remaining notes are on the crystal's structure and ground state.", "The gap of an oxide of Zn, Cd, In or tetravalent Sn in r²SCAN is often half the real one."], "caution": "Some of these results are doubtful; see the notes after them.", "structure": {"cell": {"a": 5.781, "b": 9.561, "c": 5.789, "beta": 110}, "sites": [["Na", "4g", 0, 0.1734, 0], ["Cd", "4h", 0, 0.3386, 0.5], ["Te", "2c", 0, 0, 0.5], ["O", "4i", 0.2076, 0, 0.2974], ["O", "8j", 0.2063, 0.1467, 0.7052]], "relaxed_in": "r²SCAN", "starting_structure": "a calculated one, made by putting other elements into a structure from the Materials Project or the Crystallography Open Database and relaxing it with the learned potential PET-OMat"}, "values": {"filled_shells": {"Cd 4d": {"electrons_per_atom": 9.9, "centre_eV": -6.56, "lower_mark_eV": -7.0, "upper_mark_eV": -4.9}, "Te 5s": {"electrons_per_atom": 0.7, "centre_eV": -9.25, "lower_mark_eV": -9.4, "upper_mark_eV": -8.7}, "Te 5p": {"electrons_per_atom": 1.3, "centre_eV": -4.9, "lower_mark_eV": -6.9, "upper_mark_eV": -4.0}, "O 2p": {"electrons_per_atom": 5.2, "centre_eV": -2.27, "lower_mark_eV": -5.5, "upper_mark_eV": -0.4}}, "shares_within_0.3_eV_of_the_valence_band_top_percent": {"O 2p": 91, "Cd 4d": 8, "the rest": 1}, "shares_within_0.3_eV_of_the_conduction_band_bottom_percent": {"O 2p": 20, "Te 5s": 8, "the rest": 72}, "shares_of_the_highest_filled_state_percent": {"O 2p": 93, "Cd 4d": 7, "the rest": 1}, "shares_of_the_lowest_empty_state_percent": {"O 2p": 16, "Te 5s": 7, "the rest": 76}}, "ground_state": {"method": "r²SCAN", "program": "our DFT code", "energy_above_hull_meV_per_atom": 26, "magnetic_order": "none"}, "notes_on_the_results": {"notes": ["The rest of the states lies in shells that aren't named, such as most elements' outer s, or in no orbital, as between the atoms. At the conduction-band bottom it is so large that the named shells are a poor description. Most metals' empty p shells aren't projected on, so their neighbours' counts and shares take in part of that weight."]}, "run_times": {"this_property": ["Our DFT code, r²SCAN single point with density of states (11 atoms, 180 k-points, 1,440-point k-mesh for the density of states): 31 s on 16 vCPUs (Intel Xeon)."]}}